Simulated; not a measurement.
{"formula": "Hf3TiN4", "space_group": "Pm-3m", "property": "a calculation that gave no result", "of": {"calculation": "a search for hops in a learned potential", "settings": {"ion": "N", "by": "interstitial"}}, "method": {"name": "a search for hops in a learned potential, for the crystal as relaxed in r²SCAN", "program": "UPET 0.3.1, and the DFT code"}, "caution": "The crystal's structure or ground state is in some doubt; see the notes after the results.", "structure": {"cell": {"a": 4.469}, "sites": [["Hf", "3c", 0, 0.5, 0.5], ["Ti", "1a", 0, 0, 0], ["N", "1b", 0.5, 0.5, 0.5], ["N", "3d", 0.5, 0, 0]], "relaxed_in": "r²SCAN", "starting_structure": "an ordered model of a disordered alloy, made by putting other elements into a structure from the Materials Project or the Crystallography Open Database and relaxing it with the learned potential PET-OMat"}, "ground_state": {"method": "r²SCAN", "program": "dft", "energy_above_hull_meV_per_atom": 42, "magnetic_order": "antiferromagnetic"}, "notes_on_the_results": {"notes": ["No barrier is given for interstitial N, since the search in the learned potential failed to reach the saddle of a hop that may decide the barrier. So DFT had no sound path to calculate. The search ran in the learned potential PET-OMat, in a supercell of 64 atoms that repeats every 8.9 Å, with the crystal's lattice held. The interstitial and its saddles were then relaxed again in a cell of 256 atoms (15.5 Å), whose energies are given. The interstitial can rest in several forms. Form A is at (0.00, 0.09, 0.37), with 1 Ti at 1.95 Å, 3 Hf at 2.08 to 2.31 Å and 1 N at 1.39 Å. Form B, which is 0.18 eV higher, is at (0.21, 0.21, 0.21), with 1 Ti at 1.84 Å and 3 Hf at 2.04 Å. Energies are counted from the interstitial's lowest form. The interstitial's lowest hops are one from form A to form A, of 0.70 Å, with its saddle at 0.22 eV; one from form A to form B, of 1.85 Å, at 0.87 eV. Of 12 candidate hops, 2 were followed to a saddle. As the potential relaxes them, without DFT, the hops that it followed to a saddle cross the crystal in all three directions at 0.87 eV, which is at best an upper limit. That figure doesn't count as a value. As the potential relaxes it, a form of the interstitial has equivalent places 0.6 Å apart, which the search counts as one. No saddle was sought for the step between them, so if the path needs that step, the barrier may be higher. Halfway along, and roughly relaxed by the potential in the smaller cell, 2 hops whose saddles weren't reached lie at 0.00 eV and 0.25 eV. The search broke down there, so that is no result. One of their bands had its highest image at 36.17 eV when given up, which is no result either. Every barrier, place, length and energy here, but the perfect crystal's, comes from structures that the learned potential relaxed and DFT didn't. Fixed settings of the search for hops, unless a run says otherwise: BFGS relaxes the defect's forms to 0.015 eV/Å or for 150 steps, whichever comes first. A band starts with 5 to 9 images between its ends, and has springs of 1 eV/Å² and the improved tangent. FIRE moves it to 0.3 eV/Å or for 25 steps, and then, with its top image climbing and looser limits for the others, to 0.04 eV/Å or for 80 steps. A band that passes a resting place is split there. A top image that hasn't settled is then moved on its own, by BFGS. A hop is given up if its ends relax to other places, if over 0.12 eV/Å is left on its top image, or if an atom jumps over 2.2 Å between images. In a larger cell BFGS relaxes each form and saddle to 0.01 eV/Å or for 110 steps, with a saddle kept from moving along its band. Any band still running 120 minutes into the search is stopped, and so is any relaxation at 180 minutes. Within one search, any second potential only recalculates the energies, with no atom moved, and its figures aren't given here.", "The remaining notes are on the crystal's structure and ground state.", "Only some starts reach its moments, and DFT often gives such a metal moments that the real one lacks, so this one's may not be real.", "Relaxing the crystal in its magnetic order failed or led to another order, so its structure is not its own minimum."]}, "run_times": {"this_calculation": ["The learned potential PET-OMat, relaxations and nudged elastic bands for an interstitial's hops (65 atoms, at least 2 paths, minima and saddles relaxed again with 257 atoms): 9.0 min on 16 vCPUs (Intel Xeon)."]}}